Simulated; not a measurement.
{"material": "amorphous Si₃₃Ge₃₂S₃₅", "family": "infrared chalcogenide glasses", "design": {"base": "Ge", "second": "Si", "second_percent": 33, "third": "S", "third_percent": 35, "fourth": null, "fourth_percent": 0}, "nominal_atomic_percent": {"Ge": 32.0, "S": 35.0, "Si": 33.0}, "method": "One cell of this glass, which learned potentials quenched from the melt and DFT then relaxed. One cell's values scatter about the glass's. The melts were cooled under a load, which was chosen to bring six trial glasses near their measured densities. So fast a quench leaves more disorder than a real glass has, and the composition may really crystallise or unmix. VASP then calculated the cells in r²SCAN+rVV10 at one k-point, without spin. A cell counts as relaxed if no force is over 0.15 eV/Å. A learned potential proposes how the ions follow a strain or a field, and directions in which it slides are pinned. That can leave one cell's modulus a fifth too high. The moduli are Voigt's averages, an upper bound. Neighbours are counted within 0.4 Å of the sum of their covalent radii but not across four-membered rings, and their means are over the atoms. The mean bond length averages each kind of bond's median. The formation energy is from the elements' crystals and molecules, whose runs had their own cutoff and k-meshes, with no correction. The electrons' responses are plain r²SCAN's. The spectrum is of independent electrons on a finer mesh, with the empty bands raised by HSE06's shift. Tauc's line is fitted where α is 100,000 to 400,000 per cm. The index is at 1550 nm, from that spectrum alone. The index leaves out the defects' absorption, below the Tauc gap or under 0.25 eV in r²SCAN. A nearly gapless cell's index can be a fifth from the others'.", "check_against_measurements": {"summary": "Against measurements on chalcogenide films and glasses, this method's mean error, and its root-mean-square error in a change, were: density 3% low and 4% (32 cases, and 1 with no value); Young's modulus 14% low and 20% (32 cases); index 7% high and 11% (18 cases); dielectric constant κ 4% high and 24% (8 cases, and 2 with no value); Tauc gap 22% low and 29% (27 cases). Over amorphous materials of all sorts, they were 1% high and 2% for 50 bond lengths, and 1% high and 13% for 53 coordination numbers. Between like materials the Tauc gap did no better than predicting no change. There were too few cases to judge dielectric constant κ. No formation energy or thermal conductivity was compared.", "properties": {"density": {"bar": "met", "least_change_taken_as_resolved": "10%"}, "Young's modulus": {"bar": "missed, with an error in a change of 20%, against a bar of 13% and 44% for predicting no change", "least_change_taken_as_resolved": "22%"}, "refractive index": {"bar": "missed, with an error in a change of 11%, against a bar of 3.5% and 22% for predicting no change", "least_change_taken_as_resolved": "13%"}, "mean bond length": {"bar": "missed, with an error in a change of 2.7% among films, against a bar of 2% and 22% for predicting no change", "least_change_taken_as_resolved": "4%"}, "mean coordination number": {"bar": "missed, with an error in a change of 13% (15% among films), against a bar of 10% and 69% for predicting no change", "least_change_taken_as_resolved": "17%"}}, "failed": {"Tauc gap, between like materials": "an error in a change of 29%, against a bar of 9% and 24% for predicting no change"}}, "atoms_in_the_cell": {"Ge": 32, "S": 35, "Si": 33}, "density_g_per_cm3": 2.955, "youngs_modulus_gpa": 45.078, "mean_coordination": 3.3, "mean_bond_length_angstrom": 2.319, "formation_energy_ev_per_atom": -0.172, "bulk_modulus_gpa": 28.459, "shear_modulus_gpa": 18.235, "failures": [], "structure_from_the_learned_potential": {"cubic_cell_side_angstrom": 13.441, "positions_angstrom": {"Ge": [[7.271, 11.035, 3.121], [10.585, 4.03, 6.263], [12.507, 6.306, 8.296], [8.527, 0.412, 1.308], [3.503, 1.954, 4.044], [13.158, 4.176, 9.441], [9.343, 2.317, 5.116], [0.459, 2.261, 5.99], [12.984, 0.002, 3.223], [10.584, 12.43, 3.335], [3.666, 4.01, 2.806], [0.044, 3.592, 3.974], [13.088, 6.767, 5.894], [13.426, 3.377, 0.436], [1.954, 0.513, 2.689], [1.79, 7.373, 4.68], [9.012, 5.81, 6.975], [1.664, 5.315, 3.248], [12.2, 2.735, 7.706], [3.34, 4.505, 7.48], [6.495, 13.277, 2.537], [4.908, 2.141, 9.412], [6.844, 4.725, 6.635], [5.358, 5.984, 10.229], [10.032, 1.422, 2.981], [12.266, 2.227, 2.357], [2.866, 2.348, 6.371], [2.978, 6.345, 10.695], [5.422, 10.211, 1.505], [5.752, 1.184, 4.423], [9.642, 11.977, 5.573], [9.317, 11.332, 1.439]], "S": [[1.672, 11.594, 0.078], [13.231, 6.779, 11.682], [6.283, 5.176, 12.098], [6.731, 7.994, 4.692], [1.782, 1.561, 0.55], [11.997, 0.006, 0.089], [9.602, 6.707, 10.726], [7.385, 4.269, 3.041], [2.377, 10.273, 10.461], [5.429, 11.081, 9.199], [8.725, 10.354, 8.913], [0.435, 0.349, 10.966], [5.438, 6.778, 1.69], [2.988, 6.575, 12.923], [13.402, 0.158, 5.442], [7.401, 0.749, 7.727], [10.66, 5.726, 3.034], [10.923, 4.444, 12.816], [12.21, 12.299, 8.299], [11.984, 9.6, 10.111], [12.923, 10.362, 5.599], [2.953, 10.2, 6.869], [3.473, 10.432, 2.815], [2.996, 2.721, 10.567], [4.997, 12.714, 0.792], [8.91, 2.628, 10.157], [9.889, 8.854, 4.425], [8.743, 12.912, 11.114], [5.7, 1.076, 11.219], [12.763, 8.635, 2.793], [6.583, 7.847, 10.023], [10.667, 7.715, 0.341], [8.185, 2.168, 13.37], [2.552, 13.054, 8.614], [4.276, 3.528, 0.698]], "Si": [[0.546, 5.633, 1.196], [0.662, 13.398, 13.044], [10.253, 6.942, 8.684], [3.424, 6.544, 6.24], [11.902, 5.119, 4.686], [12.003, 8.598, 4.816], [13.269, 7.923, 9.816], [9.278, 0.573, 6.663], [5.546, 5.323, 3.262], [12.439, 3.389, 11.694], [6.021, 13.224, 6.369], [5.501, 4.288, 8.521], [3.541, 8.325, 7.74], [3.083, 12.127, 1.667], [7.32, 11.303, 5.536], [10.546, 9.309, 8.488], [12.008, 6.87, 1.825], [7.599, 9.587, 7.174], [11.052, 0.651, 8.142], [7.776, 1.359, 11.474], [11.313, 10.91, 6.898], [5.704, 9.033, 8.477], [5.575, 6.303, 5.351], [2.14, 8.312, 9.645], [7.162, 3.102, 4.831], [8.565, 7.905, 5.835], [4.115, 0.675, 7.616], [2.127, 4.371, 9.552], [11.955, 1.101, 11.648], [4.75, 5.5, 0.094], [3.354, 11.119, 8.761], [10.13, 0.834, 10.241], [11.165, 6.473, 12.149]]}}, "structure_relaxed_by_dft": {"cubic_cell_side_angstrom": 13.495, "positions_angstrom": {"Ge": [[7.285, 11.13, 3.091], [10.626, 4.116, 6.199], [12.612, 6.374, 8.276], [8.552, 0.436, 1.278], [3.49, 1.843, 4.141], [13.171, 4.204, 9.485], [9.386, 2.355, 5.121], [0.461, 2.297, 6.042], [13.035, 0.01, 3.206], [10.584, 12.536, 3.327], [3.701, 3.914, 2.965], [0.161, 3.59, 3.98], [13.199, 6.83, 5.874], [0.054, 3.319, 0.425], [1.98, 0.388, 2.768], [1.856, 7.472, 4.634], [9.068, 5.861, 6.989], [1.77, 5.35, 3.269], [12.198, 2.817, 7.696], [3.319, 4.534, 7.502], [6.527, 13.397, 2.528], [4.97, 2.181, 9.45], [6.873, 4.784, 6.747], [5.243, 6.014, 10.378], [10.064, 1.464, 2.963], [12.362, 2.255, 2.381], [2.862, 2.302, 6.46], [2.818, 6.3, 10.758], [5.501, 10.239, 1.444], [5.803, 1.209, 4.467], [9.635, 12.027, 5.58], [9.327, 11.403, 1.472]], "S": [[1.6, 11.612, 0.144], [13.274, 6.808, 11.63], [6.119, 5.261, 12.301], [6.762, 7.982, 4.66], [1.756, 1.508, 0.593], [11.995, 13.485, 0.04], [9.646, 6.762, 10.713], [7.446, 4.354, 3.14], [2.486, 10.297, 10.573], [5.52, 11.097, 9.229], [8.757, 10.386, 8.916], [0.433, 0.326, 11.03], [5.198, 6.744, 1.819], [2.651, 6.348, 13.134], [13.117, 0.296, 5.457], [7.465, 0.749, 7.76], [11.001, 5.682, 2.867], [10.969, 4.492, 12.829], [12.224, 12.367, 8.308], [12.019, 9.663, 10.127], [12.932, 10.418, 5.583], [2.94, 10.227, 6.98], [3.533, 10.436, 2.794], [2.968, 2.667, 10.544], [4.971, 12.727, 0.742], [8.999, 2.701, 10.129], [9.932, 8.816, 4.357], [8.738, 13.032, 11.049], [5.77, 1.352, 11.378], [12.891, 8.712, 2.78], [6.478, 7.889, 10.199], [10.859, 7.768, 0.285], [8.421, 2.205, 13.36], [2.659, 13.101, 8.738], [4.273, 3.41, 0.826]], "Si": [[0.794, 5.575, 1.101], [0.614, 13.414, 13.111], [10.343, 6.996, 8.68], [3.409, 6.598, 6.275], [12.069, 5.131, 4.667], [12.041, 8.633, 4.787], [13.333, 8.013, 9.814], [9.319, 0.594, 6.665], [5.55, 5.298, 3.378], [12.475, 3.383, 11.75], [6.096, 13.278, 6.39], [5.467, 4.355, 8.606], [3.572, 8.34, 7.819], [3.119, 12.131, 1.655], [7.325, 11.305, 5.552], [10.599, 9.36, 8.481], [12.278, 6.952, 1.703], [7.629, 9.593, 7.199], [11.099, 0.69, 8.131], [7.872, 1.456, 11.474], [11.331, 10.97, 6.9], [5.747, 9.025, 8.544], [5.588, 6.346, 5.437], [2.154, 8.364, 9.739], [7.194, 3.151, 4.917], [8.596, 7.936, 5.821], [4.199, 0.664, 7.682], [2.073, 4.317, 9.55], [11.995, 1.085, 11.665], [4.579, 5.4, 0.261], [3.435, 11.156, 8.845], [10.179, 0.88, 10.228], [11.218, 6.496, 12.121]]}}, "run_times": ["melt and quench on a learned NEP in LAMMPS, and an anneal on PET-MAD-S 1.6, 6 runs (100 atoms): 815 to 875 s each on 4 vCPUs (Intel Xeon).", "r²SCAN+rVV10 relaxation in VASP, 6 runs (100 atoms): 230 to 757 s each on 16 vCPUs (AMD EPYC, Intel Xeon).", "r²SCAN response to a field in VASP, 4 runs (100 atoms): 865 to 2,689 s each on 16 vCPUs (AMD EPYC, Intel Xeon).", "r²SCAN+rVV10 force constants in VASP, 4 runs (100 atoms): 304 to 633 s each on 16 vCPUs (AMD EPYC, Intel Xeon).", "r²SCAN+rVV10 elastic constants in VASP, 6 runs (100 atoms): 510 to 1,136 s each on 16 vCPUs (AMD EPYC, Intel Xeon).", "HSE06 levels in VASP, 4 runs (100 atoms): 85 to 141 s each on 16 vCPUs (AMD EPYC, Intel Xeon).", "r²SCAN optical spectrum in VASP, 4 runs (100 atoms): 322 to 593 s each on 16 vCPUs (AMD EPYC, Intel Xeon)."]}